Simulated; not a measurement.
{"formula": "BN", "space_group": "P6_3/mmc", "property": "point defect", "of": {"defect": "B on N's site"}, "method": {"name": "r²SCAN+rVV10 supercell at one k-point, searched from several starting structures in PBEsol, corrected for its size, and set against HSE06's band edges", "program": "VASP 6.6.1, with our DFT code for the band edges and the permittivity, and pydefect 0.10.1 for the correction", "known_error": "This sort of defect wasn't checked systematically, but donors' levels deeper than 0.1 eV were 0.4 eV from measured ones on average, and anion vacancies' 0.6 eV; formation energies were 0.5 eV off for Schottky and Frenkel pairs, nearly all in halides, and a like calculation of neutral oxygen vacancies was 0.8 eV off."}, "notes": ["Charges from +2 to −2 were calculated, in a supercell of 80 atoms whose images lie 9.6 Å apart. There, at one mean-value k-point, away from Γ, VASP relaxed 13 defect structures with PBEsol, and then, with r²SCAN+rVV10, the best at each charge that the defect held. A relaxation stops, often at its first step in the second functional, once it is predicted to gain under 4 meV more in the first or 8 meV in the second, and that gain is counted. One that runs out of steps may have up to 50 meV left. The size correction (after Kumagai and Oba) uses a static permittivity of 2.6 to 6.0 by axis.", "Only the nearest neighbours are listed, so longer bonds may be left out.", "The remaining notes are on the crystal's structure and ground state.", "The gap in r²SCAN+rVV10 is typically 20 to 30% too narrow, by our tests."], "caution": "Some of these results are doubtful; see the notes after them.", "values": {"stable_charges": null, "transition_levels": null, "formation_energy_with_fermi_level_at_valence_band_top_eV": null, "formation_energy_with_fermi_level_in_mid_gap_eV": null}, "structure": {"cell": {"a": 2.499, "c": 7.006}, "sites": [["B", "2c", "1/3", "2/3", 0.25], ["N", "2b", 0, 0, 0.25]], "relaxed_in": "r²SCAN+rVV10", "starting_structure": "a calculated one from the Materials Project"}, "ground_state": {"method": "r²SCAN+rVV10", "program": "our DFT code", "energy_above_hull_meV_per_atom": 14, "magnetic_order": "none"}, "notes_on_the_results": {"notes": ["The band edges are HSE06's, by our DFT code, 4.8 eV apart. Aligned by the mean electrostatic potential, HSE06's valence-band top lies 0.51 eV below r²SCAN+rVV10's, and its conduction-band bottom 0.26 eV above r²SCAN+rVV10's, whose gap is 3.99 eV with the supercell's settings. Unless it is said below, a deep level stays put while those edges move, so its depth changes by that edge's shift.", "The defect's levels aren't settled, since at a charge of −1 the whole cell rearranged. Started from the same rearrangement, the perfect supercell falls by 0.62 eV in PBEsol, so at the search's rough settings the crystal itself isn't stable.", "The study goes on without counting those runs of the defect, so none of the numbers below is settled. Started from the distortion around one of the defect's states, the perfect supercell falls by 0.50 eV in PBEsol, and each state's energy may hold a gain of that kind. As the Fermi level rises through the gap, the defect's charge goes from +1 to 0, then −1. (+1/0) lies 0.86 eV above the valence-band top and 3.90 eV below the conduction-band bottom. (0/−1) isn't settled: it comes out 3.34 eV above the valence-band top and 1.43 eV below the conduction-band bottom, but would move towards the trapped hole's level by as much as that one is too deep. The crossing (0/−2) doesn't depend on that, and lies 4.05 eV above the valence-band top.", "At a charge of −2, it has 3 B at 1.57 Å, where N had 3 B at 1.44 Å, and lies 1.0 Å off the site. At a charge of 0, it has 3 B at 1.68 Å and 1 N at 1.78 Å, where N had 3 B at 1.44 Å, and lies 1.3 Å off the site. At a charge of +1, with one unpaired electron and 67% of the atoms' spin on three B, it has 3 B at 1.67 to 1.79 Å and 1 N at 1.67 Å, where N had 3 B at 1.44 Å, and lies 1.3 Å off the site. At a charge of −1 the defect has the trapped hole. 32% of its orbital is on one B, with 31% in all on three more B nearby. The first B's 3 bonds to B, of 1.57 Å, lengthen by 0.02 Å.", "Formation energy, not settled: 3.84 eV with the Fermi level in mid-gap (2.97 eV at the valence-band top and 2.41 eV at the conduction-band bottom), under the conditions of growth that favour the defect most, with chemical potentials, counted from the elements at 0 K, of 0.00 eV for B and −2.79 eV for N, in equilibrium with elemental B. Under the conditions that favour it least, it costs 3.52 eV more.", "At a charge of +1 the defect can capture an electron from the conduction-band bottom, which frees 3.90 eV. Its luminescence isn't settled, since its levels aren't, so these numbers are only for information. The atoms then move, by 1.3 amu^½ Å in mass-weighted distance, and give 0.85 eV to phonons, so the emission peaks at 3.05 eV. Of that relaxation, 0.13 eV is the correction for the cell's size, mostly for the ions' polarisation beyond it. The motion and its forces are only those within the cell. By the forces that set off that motion, the phonons' mean energy is 123 meV, and so the Huang–Rhys factor is 6.9. That makes the band 0.76 eV wide at half its height in the cold, and 0.77 eV at 300 K. The two states' parabolas cross 2.7 eV up, which is the classical barrier to capture without light. Any error in HSE06's gap passes into these energies.", "At a charge of +2 and −1 at least one starting structure didn't settle, or rearranged the whole cell, and is left out.", "These further numbers aren't settled. Another state at a charge of −1 isn't counted, since the whole cell rearranged. If it is counted, then by r²SCAN+rVV10's own states, at +2, +1, 0, −1 and −2, without the trapped one, (0/−1) lies 1.89 eV below the conduction-band bottom. A rearranged cell's energy may include the 0.62 eV that the perfect supercell gains too.", "The remaining notes are on the crystal's structure and ground state.", "The crystal lies 14 meV per atom above another structure of this formula, a measured one (COD 9008997) in space group P6_3/mmc too but with its atoms arranged differently."]}, "run_times": {"this_property": ["Our DFT code, r²SCAN single point, 2 runs (4 atoms): 4 s (324 k-points) and 4 s (1,350 k-points) on 4 vCPUs (AMD EPYC).", "Our DFT code, r²SCAN single point with band energies, 4 runs (4 atoms): from 4 s (324 k-points, bands at 154 k-points) to 4 s (576 k-points, bands at 4 k-points) on 4 vCPUs (AMD EPYC), summing to 16 s.", "Our DFT code, HSE06 single point with band energies (4 atoms, 192 k-points, bands at 3 k-points): 6 s on 16 vCPUs (AMD EPYC).", "Our DFT code, r²SCAN DFPT Γ-point phonons, permittivity and Born charges with their ground state (4 atoms, 324 k-points, 324-point k-mesh for the density and further k-points of its own for the field's response): 9 s on 4 vCPUs (AMD EPYC).", "pydefect, finite-size charge corrections, 20 runs: 1 to 3 s each on 4 vCPUs (AMD EPYC), summing to 40 s.", "Its runs, timed or not, include those on the perfect crystal, and any on an element, but not those behind its hull of competing phases."]}}